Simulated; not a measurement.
{"formula": "Gd2GeO5", "space_group": "P2_1/c", "property": "electronic permittivity and Born charges", "method": {"name": "HSE06 perturbation theory, with the ions held, on the structure from r²SCAN, in its magnetic order", "program": "dft", "known_error": "In our tests of HSE06 on 15 magnetic insulators, beside four in which it gave no value or didn't finish, the electronic permittivity was typically 6% from the measured one, and no crystal's mean error was much over 10%, except in two compounds of Eu, whose values were 20 and 51% too high."}, "notes": ["The indices and the reflectance, at normal incidence, hold well below the gap and above the vibrations, and the polarisability is by Clausius and Mossotti's relation. A single permittivity is a mean over directions, and the single index and the reflectance follow from the mean electronic permittivity. The principal indices are listed lowest first, and the birefringence is their spread.", "Tensors have x along a and y in the plane of a and b, and a Born tensor is that of the atom at its site's listed position, with a row for each direction of the field. An element's sites are numbered in the structure's order.", "The structure's stability wasn't tested in HSE06.", "The remaining notes are on the crystal's structure and ground state.", "The gap in r²SCAN is typically 20 to 30% too narrow, by our tests.", "r²SCAN can choose the wrong magnetic order, or give one to a crystal that really has none."], "caution": "The crystal's structure or ground state is in some doubt; see the notes after the results.", "values": {"electronic_permittivity": 3.63, "refractive_index": 1.91, "principal_refractive_indices": [1.887, 1.913, 1.918], "birefringence": 0.031, "reflectance_below_the_gap": 0.097, "electronic_polarisability_Å3_per_formula_unit": 12.2, "electronic_permittivity_tensor": [[3.6, 0, 0.05], [0, 3.68, 0], [0.05, 0, 3.62]], "born_charges_e": [{"site": "Gd1", "mean": 3.78, "tensor": [[3.4, -0.05, 0.09], [0.17, 3.89, 0.29], [0.03, 0.32, 4.06]]}, {"site": "Gd2", "mean": 4.03, "tensor": [[4.3, -0.14, -0.17], [-0.02, 3.85, 0.13], [-0.24, -0.01, 3.94]]}, {"site": "Ge", "mean": 3.31, "tensor": [[3.25, 0.25, 0.19], [0.07, 3.58, 0.05], [0.32, 0.09, 3.08]]}, {"site": "O1", "mean": -2.13, "tensor": [[-2.48, 0.28, -0.11], [0.36, -1.93, 0.07], [0.01, 0.02, -1.99]]}, {"site": "O2", "mean": -2.52, "tensor": [[-2.52, -0.23, -0.22], [-0.29, -2.52, 0.03], [-0.17, 0.02, -2.53]]}, {"site": "O3", "mean": -2.2, "tensor": [[-2.1, -0.1, 0.19], [-0.12, -1.99, 0.33], [0.16, 0.45, -2.52]]}, {"site": "O4", "mean": -2.12, "tensor": [[-2.33, 0.53, 0.07], [0.51, -2.64, -0.06], [-0.03, -0.03, -1.38]]}, {"site": "O5", "mean": -2.14, "tensor": [[-1.53, 0.09, -0.04], [0.08, -2.25, -0.09], [-0.08, -0.23, -2.65]]}]}, "measured": ["Measured: refractive index 1.941."], "structure": {"cell": {"a": 9.333, "b": 7.087, "c": 6.841, "beta": 104.98}, "sites": [["Gd", "4e", 0.0256, 0.127, 0.2313], ["Gd", "4e", 0.3671, 0.1356, 0.0446], ["Ge", "4e", 0.3018, 0.5911, 0.0232], ["O", "4e", 0.1099, 0.635, 0.9928], ["O", "4e", 0.1105, 0.1171, 0.9332], ["O", "4e", 0.2848, 0.0816, 0.3275], ["O", "4e", 0.3908, 0.7034, 0.494], ["O", "4e", 0.39, 0.0599, 0.7194]], "relaxed_in": "r²SCAN", "starting_structure": "a calculated one from the Materials Project"}, "ground_state": {"method": "r²SCAN", "program": "dft", "energy_above_hull_meV_per_atom": 0, "magnetic_order": "antiferromagnetic", "kind_of_order_is_decided_in_this_method": false}, "notes_on_the_results": {"notes": ["The field's k-mesh was a little too coarse. So HSE06's response is corrected by half of the change that PBEsol shows from that mesh to a converged one, since HSE06's electronic permittivity changed by about that share in our tests. Uncorrected, the mean electronic permittivity is 3.60.", "The remaining notes are on the crystal's structure and ground state.", "The magnetic order is undecided, since the lowest states are too close to rank with confidence."]}, "run_times": {"this_property": ["HSE06 single point (32 atoms, 6 k-points, spin-polarised): 2.7 min on 16 vCPUs (AMD EPYC).", "HSE06 DFPT permittivity and Born charges with their ground state (32 atoms, 6 k-points, spin-polarised): 17 min on 32 vCPUs (Intel Xeon).", "PBEsol single point (32 atoms, 24 k-points, spin-polarised): 88 s on 4 vCPUs (AMD EPYC).", "PBEsol single point (32 atoms, 90 k-points, spin-polarised): 68 s on 16 vCPUs (AMD EPYC).", "PBEsol single point with band energies, 2 runs (32 atoms, 90 k-points, spin-polarised): 2.2 min (bands at 21 k-points) and 2.7 min (bands at 76 k-points) on 16 vCPUs (AMD EPYC).", "PBEsol DFPT permittivity and Born charges with their ground state, 2 runs (32 atoms, spin-polarised): 1.8 min (6 k-points) and 4.9 min (24 k-points, 96-point k-mesh for the field's response in a reduced basis) on 16 vCPUs (AMD EPYC).", "Together these used 13 vCPU-hours."]}}